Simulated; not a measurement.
{"formula": "CdNpF6", "space_group": "Fm-3m", "property": "Mössbauer parameters", "of": {"nucleus": "237Np"}, "method": {"name": "r²SCAN", "program": "dft", "known_error": "In our tests its isomer shifts missed 6 measured ones by 6 mm/s on average, of a range of 92."}, "notes": ["The parameters are for atoms at rest. They are calculated with harder PAW data than usual. Velocities are for the γ ray of 59.54 keV. They are calculated without the U, on the structure and in the magnetic order that r²SCAN+U gave.", "The isomer shift is against NpAl₂, from the density at the nucleus by a straight line that is fitted to the measured shifts of 6 sites. So few sites, of which only one is in a metal, make the known error itself unsure. The one of Np(VI) was missed by 16 mm/s when it was left out of the fit.", "The remaining notes are on the crystal's structure and ground state.", "The ground state's moments on neptunium are the spins alone, without the orbital moments that spin–orbit coupling brings. The real moments on neptunium, and their order, may be quite different, or they may vanish.", "With spin–orbit coupling a gap in r²SCAN+U is usually too narrow, so it needn't be nearer the real one than the gap without.", "r²SCAN+U can choose the wrong magnetic order, or give one to a crystal that really has none."], "caution": "The crystal's structure or ground state is in some doubt; see the notes after the results.", "values": {"sites": {"Np": {"isomer_shift_mm_per_s": -5, "quadrupole_coupling_mm_per_s": 0}}}, "structure": {"cell": {"a": 8.781}, "sites": [["Cd", "4a", 0, 0, 0], ["Np", "4b", 0.5, 0.5, 0.5], ["F", "24e", 0.2527, 0, 0]], "relaxed_in": "r²SCAN+U (U = 1 eV on Np)", "starting_structure": "a calculated one, made by putting other elements into a structure from the Materials Project or the Crystallography Open Database and relaxing it with the learned potential PET-OMat"}, "ground_state": {"method": "r²SCAN+U", "program": "dft", "energy_above_hull_meV_per_atom": 61, "magnetic_order": "ferromagnetic", "kind_of_order_is_decided_in_this_method": false}, "notes_on_the_results": {"notes": ["No hyperfine field is given, since at Np it usually comes mostly from the 5f electrons' orbital moment, which needs spin–orbit coupling.", "The remaining notes are on the crystal's structure and ground state.", "The magnetic order is undecided, since the lowest states are too close to rank with confidence.", "The gap depends on the order: in r²SCAN+U and on the same k-points, another state, with opposed spins and no net moment, has a gap that is 0.10 eV wider.", "The electrons with a U may settle in several states, and this is the lowest that a search found in this cell."]}, "run_times": {"this_property": ["r²SCAN single point, 2 runs (8 atoms, spin-polarised): 18 s (4×4×4 k-mesh) and 27 s (6×6×6 k-mesh) on 4 vCPUs (Intel Xeon).", "r²SCAN single point with electric field gradients (8 atoms, 6×6×6 k-mesh, spin-polarised, 800 eV cutoff): 68 s on 4 vCPUs (Intel Xeon).", "Together these used 7.5 vCPU-minutes."]}}